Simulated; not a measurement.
{"reaction": "Sr(dmap)2 + H2O → Sr(OH)(dmap) + Hdmap", "what": "Exchange of dmap in bis(1-dimethylamino-2-propoxo)strontium with H2O, in the gas", "ligands": {"dmap": "1-dimethylamino-2-propoxo", "OH": "hydroxo"}, "about": "Each species is calculated as one uncharged molecule in vacuum, in its lowest form found, whatever its form in a real solid, liquid or vapour. Molecules are chosen to fill series, and some have never been made.", "series": ["Exchange of dmap in M(dmap)2 with H2O, in the gas", "Exchange of X in SrX2 with H2O, in the gas"], "method": {"program": "The DFT code, in Gaussian basis sets, with all electrons and scalar relativity (X2C).", "structures": "Shapes, conformers and spins were searched with the learned potential OrbMol-v2. The lowest few of each spin were then relaxed in PBE0-D3(BJ), which also gave the harmonic vibrations. That used x2c-TZVPPall on C and H, and the energies' basis on other atoms.", "energies": "Single points on those structures, each with a search for lower electronic states, in x2c-TZVPPall (quadruple zeta from K on) with added diffuse functions, and with no counterpoise correction. Open shells are unrestricted, and so is a singlet where that lowers it. Each species has the spin that is lowest in ωB97M-V, which is the main method. ωB97M(2) is a double hybrid.", "CCSD(T)": "On restricted Hartree–Fock orbitals, in x2c-TZVPPall, plus MP2's change on going to x2c-QZVPPall with added diffuse functions. Hf to Hg instead have cc-pwCVTZ-PP and cc-pwCVQZ-PP, with core potentials. The valence is correlated, with any shells just under it, and the rest is frozen. It isn't extrapolated to a complete basis.", "thermal_terms": "An ideal gas at 1 bar, of rigid rotors with PBE0-D3(BJ)'s unscaled harmonic vibrations. The entropy of modes under about 100 cm⁻¹ is damped by Grimme's formula. Only one conformer counts, so entropies and free energies of floppy molecules are rough. All the methods share these terms, and the spin–orbit shift.", "charges_and_bond_orders": "Intrinsic charges and spin populations come from the DFT code's own form of intrinsic atomic orbitals, and bond orders are Wiberg–Mayer indices in similar orbitals.", "spin_orbit_coupling": "Its shift is that of self-consistent two-component PBE0, in a triple-zeta basis with spin–orbit core potentials on heavy atoms. A light degenerate radical has its first-order lowering instead, and a free F, Cl or Br atom has its hydride's shift plus that lowering (an atom's from the DFT code's built-in PBE atom)."}, "check_against_measurements": "This reaction counts as unchecked, as the check had too few cases like it. On 30 measured exchange enthalpies (nearly all the mean, per ligand, of replacing all of a centre's halides, methyls or hydrides with HF or water), ωB97M-V is off by a mean of 5 kJ/mol (11%), and passes the marks that were set beforehand.", "check_of_the_search": "Of 139 random reactions that were searched again, with 2.5 times the effort and other random starts, 0 of 263 species and 2 of 32 saddles came out over 4 kJ/mol lower. The largest fall in a barrier was 41 kJ/mol (13%). The reaction enthalpies moved by a mean of 0.1 kJ/mol (0.04%). That leaves out 1 whose repeat hadn't ended.", "products_less_reactants": {"enthalpy_at_298_K_kJ_per_mol": {"ωB97M-V": 43.9, "PBE0-D3(BJ)": 44.6, "r²SCAN-D4": 44.8, "ωB97M(2)": 45.7, "CCSD(T)": 53.8}, "agreement": "The 5 values agree on its sign. They span 10 kJ/mol, or 23% of ωB97M-V's.", "its_parts_kJ_per_mol": {"ωB97M-V electronic energy": 41.8, "spin–orbit shift": 0.0, "PBE0-D3(BJ) zero-point energy": 5.7, "heating to 298 K": -3.6}, "PBE0-D3(BJ)_entropy_at_298_K_J_per_mol_K": 63, "ωB97M-V_Gibbs_energy_at_1_bar_kJ_per_mol": {"298 K": 25, "500 K": 11, "700 K": -3}, "D3(BJ)_dispersion's_part_of_PBE0's_value_kJ_per_mol": 19.4}, "barrier": {"path": "One step, in the reactant's spin, in which one molecule of the co-reactant binds to the centre, and passes a hydrogen to the leaving ligand's donor atom. No other mechanism was searched, and one may be faster. Any complex of the two reactants isn't calculated here. Where a Lewis acid meets a base such as NH3 or H2O, the barrier from their complex can be higher by 100 kJ/mol or more.", "search": "It's the lowest found in 24 tries with the learned potential OrbMol-v2, refined in PBE0-D3(BJ). Only the potential's own saddle, which lies close by, was followed downhill to both sides.", "check_against_measurements": "This kind of step is unchecked, as the check had no such case. A check on 9 measured activation energies (of β-hydride elimination from alkyls of B, Al and Ga, and of the decay of SiH4, Si2H6 and GeH4) missed its marks, as only 5 gave a saddle in PBE0. With ωB97M-V added for such saddles, 9 of the same cases give one, and ωB97M-V is off by a mean of 10 kJ/mol (6.3%), and most on Si2H6, whose saddle lies under its products. Its changes between like molecules are 83% off, and too few are clear for a verdict.", "notes": ["The saddle lies below the separate reactants, which first bind to each other.", "In enthalpy the saddle lies below the separate products, so parting those takes more than this barrier."], "from_the_separate_reactants_to_the_saddle_without_tunnelling": {"enthalpy_at_298_K_kJ_per_mol": {"ωB97M-V": -93.1, "PBE0-D3(BJ)": -95.2, "r²SCAN-D4": -97.1, "ωB97M(2)": -92.2, "CCSD(T)": -95.2}, "agreement": "The 5 values agree on its sign. They span 5 kJ/mol, or 5% of ωB97M-V's.", "its_parts_kJ_per_mol": {"ωB97M-V electronic energy": -87.3, "spin–orbit shift": 0.0, "PBE0-D3(BJ) zero-point energy": -1.8, "heating to 298 K": -4.0}, "PBE0-D3(BJ)_entropy_at_298_K_J_per_mol_K": -138, "ωB97M-V_Gibbs_energy_at_1_bar_kJ_per_mol": {"298 K": -52, "500 K": -23, "700 K": 6}, "D3(BJ)_dispersion's_part_of_PBE0's_value_kJ_per_mol": -5.7}, "saddle_in_PBE0-D3(BJ)": {"imaginary_wavenumber_cm⁻¹": 529, "breaking": [{"bond": "O–H", "length_Å": 1.189, "order": 0.45}, {"bond": "Sr–O", "length_Å": 2.492, "order": 0.11}], "forming": [{"bond": "O–H", "length_Å": 1.233, "order": 0.41}, {"bond": "Sr–O", "length_Å": 2.437, "order": 0.14}], "moving_hydrogen's_intrinsic_charge_e": 0.34, "centre's_intrinsic_charge_e": 1.83, "atoms_Å": "Sr 0.000 0.000 0.000; O -0.916 -2.015 1.145; C -2.025 -1.914 1.976; C -1.940 -2.873 3.154; C -2.213 -0.487 2.501; N -2.177 0.532 1.452; C -2.130 1.864 2.029; C -3.304 0.425 0.539; H -2.922 -2.186 1.397; H -1.825 -3.893 2.788; H -1.071 -2.634 3.774; H -2.834 -2.828 3.782; H -3.153 -0.418 3.073; H -1.391 -0.270 3.190; H -1.265 1.953 2.690; H -2.045 2.609 1.235; H -3.031 2.092 2.619; H -3.320 -0.559 0.072; H -3.207 1.176 -0.246; H -4.264 0.575 1.057; O -0.371 1.369 -1.755; C -0.453 1.005 -3.070; C 0.191 2.025 -4.003; C 0.213 -0.362 -3.300; N -0.174 -1.353 -2.294; C 0.631 -2.557 -2.396; C -1.585 -1.690 -2.378; H -1.510 0.912 -3.397; H 1.247 2.147 -3.745; H 0.118 1.732 -5.055; H -0.299 2.991 -3.877; H 0.005 -0.741 -4.315; H 1.297 -0.227 -3.216; H 0.485 -3.072 -3.358; H 0.366 -3.245 -1.591; H 1.689 -2.305 -2.306; H -2.189 -0.789 -2.269; H -1.838 -2.386 -1.576; H -1.838 -2.155 -3.344; O 1.169 -1.106 1.830; H 0.159 -1.710 1.668; H 1.821 -1.601 2.319"}}, "rates": {"method": "Transition-state theory for this one path, with no tunnelling or recrossing, for a free precursor molecule in 100 Pa of the co-reactant. It's capped where the step or its reverse would outrun the collisions of hard spheres 5 Å across. Where the two bind by over about 90 kJ/mol, most of the precursor can be held as their complex, and reacts more slowly than this. It's the forward rate alone, in the high-pressure limit, so a small molecule at a reactor's pressure can be far slower, and a surface far faster. The rates aren't checked against measurements, and an error of 10 kJ/mol changes one 8-fold at 300 °C. The methods share their entropies, whose error can be tenfold too, and isn't in the spread.", "200 °C": {"log10_of_the_rate_per_s": {"ωB97M-V": 5.2, "PBE0-D3(BJ)": 5.2, "r²SCAN-D4": 5.1, "ωB97M(2)": 5.0, "CCSD(T)": 4.1}, "spread_across_methods_in_powers_of_ten": 1.1, "in_ωB97M-V": {"set_by": "the products' parting", "ΔH_kJ_per_mol": 43, "log10_of_the_prefactor_of_exp(−ΔH/RT)_per_s": 10.0}}, "300 °C": {"log10_of_the_rate_per_s": {"ωB97M-V": 6.1, "PBE0-D3(BJ)": 6.0, "r²SCAN-D4": 6.0, "ωB97M(2)": 5.9, "CCSD(T)": 5.2}, "spread_across_methods_in_powers_of_ten": 0.9, "in_ωB97M-V": {"set_by": "the products' parting", "ΔH_kJ_per_mol": 43, "log10_of_the_prefactor_of_exp(−ΔH/RT)_per_s": 10.0}}, "400 °C": {"log10_of_the_rate_per_s": {"ωB97M-V": 6.7, "PBE0-D3(BJ)": 6.6, "r²SCAN-D4": 6.6, "ωB97M(2)": 6.5, "CCSD(T)": 5.9}, "spread_across_methods_in_powers_of_ten": 0.8, "in_ωB97M-V": {"set_by": "the products' parting", "ΔH_kJ_per_mol": 43, "log10_of_the_prefactor_of_exp(−ΔH/RT)_per_s": 10.0}}}, "species": [{"species": "Sr(dmap)2", "name": "bis(1-dimethylamino-2-propoxo)strontium", "formula": "C10H24N2O2Sr", "spin": "singlet", "starts_relaxed": {"by the learned potential": 32, "by DFT, until clearly higher": 3}, "in_PBE0-D3(BJ)": {"bonds_to_the_centre": [{"ligand": "dmap", "count": 2, "binds": "by 2 of its 2 possible donor atoms", "distances_Å": {"Sr–O": 2.236, "Sr–N": 2.688}, "sum_of_those_bonds'_orders": 0.37, "ligand's_intrinsic_charge_e": -0.92}], "angles_degrees": {"N–Sr–N": [137], "N–Sr–O": [69, 89], "O–Sr–O": [119]}, "centre's_charge_e": {"intrinsic": 1.83, "Bader": 1.59}, "dipole_moment_D": 4.72, "highest_filled_level_eV": -5.67, "orbital_gap_eV": 4.76, "zero_point_energy_kJ_per_mol": 897.8, "entropy_at_298_K_J_per_mol_K": 591, "strongest_harmonic_infrared_bands_[cm⁻¹,km/mol]": [[964, 109], [1181, 175], [2867, 252], [2976, 349], [3100, 118]], "atoms_Å": "Sr 0.000 0.000 0.000; O -1.714 1.366 0.444; C -2.894 0.937 0.992; C -4.103 1.375 0.171; C -2.919 -0.593 1.117; N -1.707 -1.142 1.734; C -1.705 -2.593 1.627; C -1.581 -0.723 3.117; H -3.038 1.358 2.008; H -4.111 2.463 0.090; H -4.035 0.961 -0.840; H -5.048 1.052 0.617; H -3.811 -0.928 1.674; H -2.982 -1.018 0.110; H -1.698 -2.877 0.574; H -0.805 -2.998 2.096; H -2.578 -3.042 2.124; H -1.512 0.363 3.175; H -0.680 -1.157 3.555; H -2.441 -1.047 3.725; O -0.302 -1.728 -1.387; C -0.723 -1.587 -2.684; C -1.935 -2.458 -2.995; C -1.084 -0.126 -2.988; N -0.055 0.827 -2.555; C -0.550 2.189 -2.681; C 1.175 0.651 -3.304; H 0.071 -1.890 -3.396; H -2.769 -2.183 -2.342; H -2.261 -2.363 -4.035; H -1.688 -3.503 -2.804; H -1.298 0.012 -4.062; H -1.997 0.124 -2.437; H -0.830 2.430 -3.718; H 0.224 2.894 -2.368; H -1.415 2.319 -2.030; H 1.571 -0.352 -3.144; H 1.918 1.380 -2.972; H 1.023 0.793 -4.385"}}, {"species": "H2O", "name": "water", "formula": "H2O", "smiles": "O", "spin": "singlet"}, {"species": "Sr(OH)(dmap)", "name": "(1-dimethylamino-2-propoxo)(hydroxo)strontium", "formula": "C5H13NO2Sr", "spin": "singlet", "starts_relaxed": {"by the learned potential": 32, "by DFT, until clearly higher": 2}, "in_PBE0-D3(BJ)": {"bonds_to_the_centre": [{"ligand": "OH", "count": 1, "distances_Å": {"Sr–O": 2.164}, "bond_order": 0.35, "relaxed_force_constant_N_per_m": 189, "ligand's_intrinsic_charge_e": -0.96}, {"ligand": "dmap", "count": 1, "binds": "by 2 of its 2 possible donor atoms", "distances_Å": {"Sr–O": 2.234, "Sr–N": 2.666}, "sum_of_those_bonds'_orders": 0.37, "ligand's_intrinsic_charge_e": -0.93}], "angles_degrees": {"N–Sr–O": [69, 103], "O–Sr–O": [137]}, "centre's_charge_e": {"intrinsic": 1.88, "Bader": 1.64}, "dipole_moment_D": 3.7, "highest_filled_level_eV": -5.98, "orbital_gap_eV": 5.02, "zero_point_energy_kJ_per_mol": 480.6, "entropy_at_298_K_J_per_mol_K": 465, "strongest_harmonic_infrared_bands_[cm⁻¹,km/mol]": [[381, 151], [398, 119], [490, 159], [1183, 84], [2983, 136]], "atoms_Å": "Sr 0.000 0.000 0.000; O 0.930 0.056 -1.953; H 1.405 0.211 -2.763; O 0.110 1.160 1.906; C 0.973 0.948 2.948; C 0.320 1.188 4.304; C 1.525 -0.485 2.911; N 1.960 -0.893 1.571; C 3.084 -0.091 1.106; C 2.316 -2.301 1.550; H 1.841 1.635 2.894; H -0.540 0.523 4.425; H -0.041 2.216 4.355; H 1.013 1.021 5.134; H 2.349 -0.611 3.634; H 0.721 -1.168 3.211; H 3.357 -0.396 0.095; H 2.807 0.962 1.084; H 3.959 -0.203 1.763; H 1.469 -2.906 1.881; H 3.166 -2.522 2.213; H 2.589 -2.601 0.536"}}, {"species": "Hdmap", "name": "1-dimethylamino-2-propanol", "formula": "C5H13NO", "smiles": "C[C@H](O)CN(C)C", "spin": "singlet"}], "run_times": ["search over shapes, conformers and spins, with the learned potential OrbMol-v2, 4 runs (3 to 39 atoms): 13 to 324 s each on 4 vCPUs (AMD EPYC).", "PBE0-D3(BJ) relaxations and vibrations, in the DFT code (39 atoms): 981 s on 16 vCPUs (AMD EPYC).", "single points in four functionals, with PBE0's charges and bond orders, in the DFT code, 2 runs (39 to 42 atoms): 307 to 370 s each on 16 vCPUs (AMD EPYC).", "PBE0-D3(BJ) relaxations and vibrations, in the DFT code (3 atoms): 7 s on 4 vCPUs (AMD EPYC).", "single points in four functionals, with PBE0's charges and bond orders, in the DFT code (3 atoms): 13 s on 4 vCPUs (AMD EPYC).", "PBE0-D3(BJ) relaxations and vibrations, in the DFT code, 2 runs (20 to 22 atoms): 37 to 301 s each on 8 vCPUs (AMD EPYC).", "single points in four functionals, with PBE0's charges and bond orders, in the DFT code, 2 runs (20 to 22 atoms): 79 to 195 s each on 8 vCPUs (AMD EPYC).", "PBE0 single points without and with spin–orbit coupling, in the DFT code, 2 runs (39 to 42 atoms): 36 to 44 s each on 16 vCPUs (AMD EPYC).", "CCSD(T) in a triple-zeta basis, and MP2 in a quadruple-zeta one, in the DFT code, 2 runs (39 to 42 atoms): 153 to 202 s each on one H200.", "PBE0 single points without and with spin–orbit coupling, in the DFT code, 2 runs (3 to 20 atoms): 3 to 7 s each on 4 vCPUs (AMD EPYC).", "CCSD(T) in a triple-zeta basis, and MP2 in a quadruple-zeta one, in the DFT code (3 atoms): 3 s on 4 vCPUs (AMD EPYC).", "PBE0 single points without and with spin–orbit coupling, in the DFT code (22 atoms): 17 s on 8 vCPUs (AMD EPYC).", "CCSD(T) in a triple-zeta basis, and MP2 in a quadruple-zeta one, in the DFT code (22 atoms): 735 s on 32 vCPUs (AMD EPYC).", "CCSD(T) in a triple-zeta basis, and MP2 in a quadruple-zeta one, in the DFT code (20 atoms): 149 s on 16 vCPUs (AMD EPYC).", "search for the saddle point, with the learned potential OrbMol-v2 (42 atoms): 1,924 s on 4 vCPUs (AMD EPYC).", "PBE0-D3(BJ) saddle search and vibrations, in the DFT code (42 atoms): 497 s on 16 vCPUs (AMD EPYC)."]}